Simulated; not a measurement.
{"formula": "C14H20ClN", "space_group": "P2_1", "property": "electric field gradients and quadrupole couplings", "method": {"name": "r²SCAN+rVV10", "program": "dft", "known_error": "In our tests on 74 crystals, 83 quadrupole couplings of various elements lay typically 10% from the measured ones, and within 25% four times in five, though small ones can be far off."}, "notes": ["The gradients are for atoms at rest. Vzz is the tensor's principal value of largest size. A coupling is the size of eQVzz/h, for the isotope's tabulated quadrupole moment Q (Stone, IAEA, INDC(NDS)-0833, 2021). A site's number counts its element's sites in the structure's order.", "Our tests had no ²H, and no ¹⁴N in a molecule. Where water or a CH₃, NH₃ or NH₄ group turns, a measured coupling is an average, and can be far smaller.", "The remaining notes are on the crystal's structure and ground state.", "In a crystal of molecules, the gap in r²SCAN+rVV10 was typically 35 to 45% narrower than by G₀W₀ in our tests."], "caution": "Some of these results are doubtful; see the notes after them.", "values": {"sites": {"C1": {"Vzz_1e21_V_per_m2": 0.6, "asymmetry": 0.73}, "C2": {"Vzz_1e21_V_per_m2": 0.75, "asymmetry": 0.91}, "C3": {"Vzz_1e21_V_per_m2": -0.78, "asymmetry": 0.69}, "C4": {"Vzz_1e21_V_per_m2": 4.01, "asymmetry": 0.28}, "C5": {"Vzz_1e21_V_per_m2": 3.12, "asymmetry": 0.19}, "C6": {"Vzz_1e21_V_per_m2": 3.84, "asymmetry": 0.18}, "C7": {"Vzz_1e21_V_per_m2": 1.99, "asymmetry": 0.69}, "C8": {"Vzz_1e21_V_per_m2": 2.49, "asymmetry": 0.33}, "C9": {"Vzz_1e21_V_per_m2": 1.09, "asymmetry": 0.89}, "C10": {"Vzz_1e21_V_per_m2": 3.21, "asymmetry": 0.13}, "C11": {"Vzz_1e21_V_per_m2": 3.28, "asymmetry": 0.04}, "C12": {"Vzz_1e21_V_per_m2": 3.9, "asymmetry": 0.13}, "C13": {"Vzz_1e21_V_per_m2": 2.91, "asymmetry": 0.13}, "C14": {"Vzz_1e21_V_per_m2": 1.25, "asymmetry": 0.94}, "H1": {"Vzz_1e21_V_per_m2": 2.6, "asymmetry": 0.02, "isotope": "2H", "quadrupole_coupling_size_MHz": 0.18, "highest_NQR_line_MHz": 0.136}, "H2": {"Vzz_1e21_V_per_m2": 2.75, "asymmetry": 0.04, "isotope": "2H", "quadrupole_coupling_size_MHz": 0.19, "highest_NQR_line_MHz": 0.145}, "H3": {"Vzz_1e21_V_per_m2": 2.7, "asymmetry": 0.07, "isotope": "2H", "quadrupole_coupling_size_MHz": 0.186, "highest_NQR_line_MHz": 0.143}, "H4": {"Vzz_1e21_V_per_m2": 2.67, "asymmetry": 0.04, "isotope": "2H", "quadrupole_coupling_size_MHz": 0.185, "highest_NQR_line_MHz": 0.14}, "H5": {"Vzz_1e21_V_per_m2": 2.62, "asymmetry": 0.02, "isotope": "2H", "quadrupole_coupling_size_MHz": 0.181, "highest_NQR_line_MHz": 0.136}, "H6": {"Vzz_1e21_V_per_m2": 2.76, "asymmetry": 0.02, "isotope": "2H", "quadrupole_coupling_size_MHz": 0.19, "highest_NQR_line_MHz": 0.144}, "H7": {"Vzz_1e21_V_per_m2": 2.46, "asymmetry": 0.06, "isotope": "2H", "quadrupole_coupling_size_MHz": 0.17, "highest_NQR_line_MHz": 0.13}, "H8": {"Vzz_1e21_V_per_m2": 2.64, "asymmetry": 0.07, "isotope": "2H", "quadrupole_coupling_size_MHz": 0.182, "highest_NQR_line_MHz": 0.14}, "H9": {"Vzz_1e21_V_per_m2": 2.79, "asymmetry": 0.02, "isotope": "2H", "quadrupole_coupling_size_MHz": 0.193, "highest_NQR_line_MHz": 0.145}, "H10": {"Vzz_1e21_V_per_m2": 2.9, "asymmetry": 0.07, "isotope": "2H", "quadrupole_coupling_size_MHz": 0.2, "highest_NQR_line_MHz": 0.154}, "H11": {"Vzz_1e21_V_per_m2": 2.19, "asymmetry": 0.02, "isotope": "2H", "quadrupole_coupling_size_MHz": 0.151, "highest_NQR_line_MHz": 0.114}, "H12": {"Vzz_1e21_V_per_m2": 2.81, "asymmetry": 0.03, "isotope": "2H", "quadrupole_coupling_size_MHz": 0.194, "highest_NQR_line_MHz": 0.147}, "H13": {"Vzz_1e21_V_per_m2": 2.83, "asymmetry": 0.01, "isotope": "2H", "quadrupole_coupling_size_MHz": 0.196, "highest_NQR_line_MHz": 0.147}, "H14": {"Vzz_1e21_V_per_m2": 2.79, "asymmetry": 0.06, "isotope": "2H", "quadrupole_coupling_size_MHz": 0.193, "highest_NQR_line_MHz": 0.148}, "H15": {"Vzz_1e21_V_per_m2": 2.79, "asymmetry": 0.04, "isotope": "2H", "quadrupole_coupling_size_MHz": 0.192, "highest_NQR_line_MHz": 0.146}, "H16": {"Vzz_1e21_V_per_m2": 2.57, "asymmetry": 0.06, "isotope": "2H", "quadrupole_coupling_size_MHz": 0.178, "highest_NQR_line_MHz": 0.136}, "H17": {"Vzz_1e21_V_per_m2": 2.75, "asymmetry": 0.01, "isotope": "2H", "quadrupole_coupling_size_MHz": 0.19, "highest_NQR_line_MHz": 0.143}, "H18": {"Vzz_1e21_V_per_m2": 2.76, "asymmetry": 0.06, "isotope": "2H", "quadrupole_coupling_size_MHz": 0.191, "highest_NQR_line_MHz": 0.146}, "H19": {"Vzz_1e21_V_per_m2": 2.78, "asymmetry": 0.04, "isotope": "2H", "quadrupole_coupling_size_MHz": 0.192, "highest_NQR_line_MHz": 0.146}, "H20": {"Vzz_1e21_V_per_m2": 2.89, "asymmetry": 0.05, "isotope": "2H", "quadrupole_coupling_size_MHz": 0.2, "highest_NQR_line_MHz": 0.152}, "N": {"Vzz_1e21_V_per_m2": -2.57, "asymmetry": 0.02, "isotope": "14N", "quadrupole_coupling_size_MHz": 1.27, "highest_NQR_line_MHz": 0.957}, "Cl": {"Vzz_1e21_V_per_m2": 2.97, "asymmetry": 0.27, "Vzz_axis": "towards a neighbouring H", "isotope": "35Cl", "quadrupole_coupling_size_MHz": 5.87, "highest_NQR_line_MHz": 2.97}}}, "structure": {"cell": {"a": 8.135, "b": 6.978, "c": 11.218, "beta": 102.1}, "sites": [["C", "2a", 0.0052, 0, 0.3864], ["C", "2a", 0.053, 0.2792, 0.7967], ["C", "2a", 0.0649, 0.4832, 0.7506], ["C", "2a", 0.1274, 0.7061, 0.2316], ["C", "2a", 0.1529, 0.8721, 0.4353], ["C", "2a", 0.1731, 0.7726, 0.019], ["C", "2a", 0.2067, 0.729, 0.3649], ["C", "2a", 0.234, 0.8888, 0.5577], ["C", "2a", 0.3163, 0.8478, 0.9632], ["C", "2a", 0.334, 0.6023, 0.4187], ["C", "2a", 0.364, 0.7673, 0.6098], ["C", "2a", 0.4143, 0.758, 0.1761], ["C", "2a", 0.4141, 0.6221, 0.5399], ["C", "2a", 0.4731, 0.8467, 0.0682], ["H", "2a", 0.0033, 0.0811, 0.2009], ["H", "2a", 0.0395, 0.1489, 0.4101], ["H", "2a", 0.052, 0.8403, 0.9847], ["H", "2a", 0.0938, 0.4654, 0.5639], ["H", "2a", 0.1082, 0.2684, 0.8942], ["H", "2a", 0.125, 0.1818, 0.7505], ["H", "2a", 0.134, 0.5555, 0.2059], ["H", "2a", 0.1588, 0.6172, 0.0097], ["H", "2a", 0.1961, 0.5295, 0.7707], ["H", "2a", 0.1925, 1.0002, 0.6123], ["H", "2a", 0.2267, 0.9592, 0.1652], ["H", "2a", 0.2887, 0.9929, 0.9291], ["H", "2a", 0.3328, 0.7583, 0.887], ["H", "2a", 0.3691, 0.4872, 0.3641], ["H", "2a", 0.429, 0.7847, 0.7041], ["H", "2a", 0.4201, 0.6015, 0.176], ["H", "2a", 0.4231, 0.2673, 0.9556], ["H", "2a", 0.4775, 0.8133, 0.2645], ["H", "2a", 0.4852, 0.4934, 0.9098], ["H", "2a", 0.5164, 0.5266, 0.5792], ["N", "2a", 0.2308, 0.8098, 0.1531], ["Cl", "2a", 0.2639, 0.25, 0.146]], "relaxed_in": "r²SCAN+rVV10", "starting_structure": "a measured one from the Crystallography Open Database"}, "ground_state": {"method": "r²SCAN+rVV10", "program": "dft", "energy_above_hull_meV_per_atom": 117, "magnetic_order": "none"}, "notes_on_the_results": {"notes": ["By Löwdin's projections, Cl's p orbital along the axis of Vzz holds 1.86 electrons, and the two across it 1.93 each on average. These counts move charge from anions to cations, so they compare only between sites with like neighbours, and to about 0.03 electron. In our tests an imbalance of under 0.2 electron followed the gradient poorly.", "Where the asymmetry is near 1, Vzz's sign and axis say little."]}, "run_times": {"this_property": ["r²SCAN+rVV10 single point with electric field gradients (72 atoms, 60 k-points): 24 s on 16 vCPUs (AMD EPYC).", "r²SCAN+rVV10 single point (72 atoms, 60 k-points): 39 s on 16 vCPUs (AMD EPYC).", "Together these used 17 vCPU-minutes."]}}